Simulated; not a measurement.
{"formula": "BiWO4", "space_group": "Cmcm", "property": "plasma frequency and Fermi velocity", "method": {"name": "r²SCAN+U (U = 3 eV on W)", "program": "The DFT code and BoltzTraP2 26.3.1", "known_error": "In our tests on 28 metals, its plasma frequencies missed the measured ones by 13% in the median and were mostly too high, most of all in the magnets Fe and FeSn, at 1.7 and 2.6 times the measured."}, "notes": ["BoltzTraP2 interpolated the bands from 3962 irreducible k-points. The sums over the Fermi surface are at 300 K, without spin–orbit coupling. The plasma frequency is Drude's, unscreened. All electrons are taken to have one mean free path λ, which isn't calculated. Correlations that make electrons heavier are left out.", "These figures depend on the U, and this method can leave a real Mott insulator metallic.", "These are the figures of the magnetic order that is given, and can change much with that order.", "The remaining notes are on the crystal's structure and ground state.", "The magnetic orders were compared without spin–orbit coupling, which is strong on W, and can change which is lowest.", "r²SCAN+U can choose the wrong magnetic order, or give one to a crystal that really has none.", "A U can give moments to a compound with one d electron that really has none, as it does the metal SrVO₃, and VO₂, whose ions really pair."], "caution": "The crystal's structure or ground state is in some doubt; see the notes after the results.", "values": {"plasma_frequency_eV": 2.71, "rms_fermi_velocity_1e5_m_per_s": 7.06, "resistivity_times_mean_free_path_1e-16_ohm_m2": 48.1, "lowest_plasma_frequency_eV": 0.47, "highest_plasma_frequency_eV": 3.62, "resistivity_times_mean_free_path_along_best_axis_1e-16_ohm_m2": 28.0, "resistivity_times_mean_free_path_along_worst_axis_1e-16_ohm_m2": null, "spin_polarisation_of_current_percent": 100}, "structure": {"cell": {"a": 3.875, "b": 15.218, "c": 5.591}, "sites": [["Bi", "4c", 0, 0.3079, 0.25], ["W", "4c", 0, 0.0838, 0.25], ["O", "4a", 0, 0, 0], ["O", "4c", 0, 0.5912, 0.25], ["O", "8f", 0, 0.1878, 0.0158]], "relaxed_in": "r²SCAN+U (U = 3 eV on W)", "starting_structure": "a calculated one from the Alexandria database"}, "ground_state": {"method": "r²SCAN+U", "program": "dft", "energy_above_hull_meV_per_atom": 41, "magnetic_order": "ferromagnetic", "kind_of_order_is_decided_in_this_method": false}, "notes_on_the_results": {"notes": ["The plasma frequency is 3.62 eV along a, 2.96 along c and 0.47 along b, with a root mean square of 2.71.", "The resistivity times λ is 28.0 × 10⁻¹⁶ Ω m² along a, 38.8 along c and 1200 along b, with a harmonic mean of 48.1. A product of over 999 isn't given as a value, since it is only rough, and the k-mesh's noise can make it far too low.", "The mean plasma frequency is 2.71 eV for the majority spin and 0.01 eV for the minority spin, which add in squares. In these sums the two spins have 0.08 and 0.00 states per eV and atom. With one relaxation time, the current's spin polarisation is 100%, in favour of the majority spin.", "The remaining notes are on the crystal's structure and ground state.", "The magnetic order is undecided, since the lowest states are too close to rank with confidence.", "The crystal comes out as a metal with its U, which suits insulators: a U favours moments, and an order of charges or orbitals that would open a gap can be missed.", "Spin–orbit coupling takes the ground state's density of states at the Fermi level from 0.08 to 0.10 per eV per atom."]}, "run_times": {"this_property": ["r²SCAN+U single point with band energies, 14 runs (12 atoms, 648 k-points, spin-polarised): from 23 s (bands at 96 k-points) to 45 s (bands at 793 k-points) on 16 vCPUs (AMD EPYC), summing to 8.5 min.", "BoltzTraP2, band interpolation and Boltzmann transport, 4 runs (12 atoms): from 6 s (7 bands, 96 irreducible k-points) to 17 s (8 bands, 1,495 irreducible k-points) on 4 vCPUs (AMD EPYC), summing to 38 s.", "BoltzTraP2, band interpolation and Boltzmann transport (12 atoms, 8 bands, 3,962 irreducible k-points): 54 s on 32 vCPUs (Intel Xeon).", "Together these used 2.8 vCPU-hours."]}}